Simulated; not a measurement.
{"formula": "Na5Pr4Si4O16F", "space_group": "I-4", "property": "electronic permittivity and Born charges", "method": {"name": "HSE06 perturbation theory, with the ions held, on the structure from r²SCAN", "program": "our DFT code", "known_error": "In our tests of HSE06 on 19 crystals without moments, the electronic permittivity was typically 2% from the measured one, and at worst 35% too low, but no tested crystal had 4f in the core."}, "notes": ["The indices and the reflectance, at normal incidence, hold well below the gap and above the vibrations, and the polarisability is by Clausius and Mossotti's relation. A single permittivity is a mean over directions, and the single index and the reflectance follow from the mean electronic permittivity. The principal indices are listed lowest first, and the birefringence is their spread.", "Tensors have x along a and y in the plane of a and b, and a Born tensor is that of the atom at its site's listed position, with a row for each direction of the field. An element's sites are numbered in the structure's order.", "The structure's stability wasn't tested in HSE06.", "The remaining notes are on the crystal's structure and ground state.", "Pr is calculated as trivalent, with its 4f electrons held in the core, so their moment and levels are left out. Its PAW file is pslibrary's, regenerated with an added f projector that was set by agreement with VASP.", "Pr's filled 4f level can really lie above the anions' bands, and narrow the gap greatly.", "The gap in r²SCAN is usually too narrow, unless a real 4f level lies inside it."], "values": {"electronic_permittivity": 2.9, "refractive_index": 1.7, "principal_refractive_indices": [1.702, 1.702, 1.709], "birefringence": 0.008, "reflectance_below_the_gap": 0.068, "electronic_polarisability_Å3_per_formula_unit": 36.8, "electronic_permittivity_tensor": [[2.9, 0, 0], [0, 2.9, 0], [0, 0, 2.92]], "born_charges_e": [{"site": "Na1", "mean": 1.15, "tensor": [[1.15, 0.02, 0], [-0.02, 1.15, 0], [0, 0, 1.15]]}, {"site": "Na2", "mean": 1.16, "tensor": [[1.19, 0.05, 0], [0.07, 1.2, 0], [-0.01, 0.01, 1.09]]}, {"site": "Pr", "mean": 3.8, "tensor": [[4.19, -0.16, -0.15], [-0.16, 3.52, 0.02], [-0.08, -0.07, 3.68]]}, {"site": "Si", "mean": 2.9, "tensor": [[2.73, 0.42, 0], [0.38, 2.61, 0.1], [-0.11, -0.07, 3.36]]}, {"site": "O1", "mean": -2.03, "tensor": [[-2.32, -0.04, -0.57], [-0.06, -1.32, -0.43], [-0.54, -0.4, -2.46]]}, {"site": "O2", "mean": -2.0, "tensor": [[-2.19, -0.16, 0.4], [-0.11, -1.37, 0.41], [0.42, 0.49, -2.44]]}, {"site": "O3", "mean": -1.8, "tensor": [[-1.91, -0.18, 0], [-0.14, -2.13, -0.12], [0.03, -0.13, -1.36]]}, {"site": "O4", "mean": -1.96, "tensor": [[-1.87, 0.27, 0.31], [0.19, -2.08, 0.02], [0.32, 0, -1.92]]}, {"site": "F", "mean": -1.41, "tensor": [[-1.67, -0.04, 0], [0.04, -1.67, 0], [0, 0, -0.9]]}]}, "structure": {"cell": {"a": 12.019, "c": 5.495}, "sites": [["Na", "2a", 0, 0, 0], ["Na", "8g", 0.0885, 0.3947, 0.4839], ["Pr", "8g", 0.1177, 0.8155, 0.48], ["Si", "8g", 0.1008, 0.2478, 0.991], ["O", "8g", 0.0371, 0.2183, 0.7378], ["O", "8g", 0.0452, 0.1832, 0.22], ["O", "8g", 0.1052, 0.3825, 0.0333], ["O", "8g", 0.2018, 0.7715, 0.0493], ["F", "2b", 0, 0, 0.5]], "relaxed_in": "r²SCAN", "starting_structure": "a calculated one from the Materials Project"}, "ground_state": {"method": "r²SCAN", "program": "our DFT code", "energy_above_hull_meV_per_atom": 0, "magnetic_order_without_4f_moments": "none"}, "run_times": {"this_property": ["Our DFT code, HSE06 single point (30 atoms, 3×3×3 k-mesh): 63 s on 16 vCPUs (AMD EPYC).", "Our DFT code, HSE06 DFPT permittivity and Born charges with their ground state (30 atoms, 3×3×3 k-mesh): 13 min on 32 vCPUs (Intel Xeon).", "Together these used 7.0 vCPU-hours."]}}